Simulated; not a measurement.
{"formula": "CuGa3As2Te2", "space_group": "P-4m2", "property": "point defect", "of": {"defect": "F on Te's site"}, "method": {"name": "HSE06 supercell at one k-point, with the atoms held where r²SCAN+rVV10 left them after a search in PBEsol, and corrected for its size", "program": "VASP 6.6.1, with our DFT code for the band gap and the permittivities, and pydefect 0.10.1 for the correction", "known_error": "Twenty donors' levels were 0.13 eV from measured ones on average, but the eight deeper than 0.1 eV were 0.3 off and the worst 1.2."}, "notes": ["Only the nearest neighbours are listed, so longer bonds may be left out.", "The remaining notes are on the crystal's structure and ground state.", "r²SCAN+rVV10 puts Cu's and Ag's filled d levels too high, so such a compound's gap is typically 0.6 to 1.1 eV too narrow, and can close.", "With spin–orbit coupling a gap in r²SCAN+rVV10 is usually too narrow, so it needn't be nearer the real one than the gap without."], "caution": "Some of these results are doubtful; see the notes after them.", "values": {"host_band_gap_eV": 0.93}, "structure": {"cell": {"a": 4.098, "c": 11.733}, "sites": [["Cu", "1a", 0, 0, 0], ["Ga", "1d", 0, 0, 0.5], ["Ga", "2f", 0.5, 0.5, 0.2653], ["As", "2g", 0, 0.5, 0.3822], ["Te", "2g", 0, 0.5, 0.8742]], "relaxed_in": "r²SCAN+rVV10", "starting_structure": "a calculated one, made by putting other elements into a structure from the Materials Project or the Crystallography Open Database and relaxing it with the learned potential PET-OMat"}, "ground_state": {"method": "r²SCAN+rVV10", "program": "our DFT code", "energy_above_hull_meV_per_atom": 16, "magnetic_order": "none"}, "notes_on_the_results": {"notes": ["Charges from +1 to −3 were calculated, in a supercell of 64 atoms whose images lie 11.6 Å apart. There, at one mean-value k-point, away from Γ, VASP relaxed 20 defect structures with PBEsol, and then, with r²SCAN+rVV10, the best at each charge that the defect held. A relaxation stops, often at its first step in the second functional, once it is predicted to gain under 4 meV more in the first or 8 meV in the second, and that gain is counted. One that runs out of steps may have up to 50 meV left. The size correction (after Kumagai and Oba) uses a static permittivity of 12.3 to 12.5 by axis, from our DFT code's perturbation theory with r²SCAN. That functional gives this crystal a direct gap of only 0.42 eV, so the permittivity is a rough one, from a coarse k-mesh that avoids the points of high symmetry.", "VASP then ran HSE06 on four of the defect's structures and on the perfect cell, with the atoms held. Those are the states that were stable in r²SCAN or might become so, and the hybrid hasn't tested any other charge. The valence-band top is the perfect cell's highest level, moved by r²SCAN's step from its k-point to the true top, and the gap of 0.9 eV is HSE06's by our DFT code. These values leave out spin–orbit coupling, which narrows the ground state's gap by 0.12 eV.", "As the Fermi level rises through the gap, the defect's charge seems to go from +1 to −1. (+1/−1) isn't settled: at a charge of 0, not every starting structure settled in the search for a distortion that traps its electron. Whatever that state's energy, the charges +1 and −1 cross 0.77 eV above the valence-band top and 0.16 eV below the conduction-band bottom, so the donor level is at least that deep. The charge of −1 may not be stable at all, since the state at a charge of 0 may lie lower.", "Counting from the valence-band top, the study from r²SCAN+rVV10's energies, in the same gap, has (+1/−1) unsettled at 0.59 eV.", "At a charge of +1, it has 2 Ga at 2.01 Å, where Te had 2 Cu at 2.53 Å and 2 Ga at 2.62 Å (of which 2 Cu are now 3.75 to 3.84 Å away), and lies 1.1 Å off the site. At a charge of −1, it has 1 Ga at 1.95 Å and 1 Cu at 2.14 Å, where Te had 2 Cu at 2.53 Å and 2 Ga at 2.62 Å (of which 1 Cu is now 2.86 Å away and 1 Ga is now 3.20 Å away), and lies 1.0 Å off the site, and one Ga atom has moved 0.9 Å towards the defect's site.", "Not every starting structure settled in the search for a distortion that traps an electron at a charge of +1, so a lower state at a charge of 0 may have been missed."]}, "run_times": {"this_property": ["Our DFT code, r²SCAN single point, 2 runs (8 atoms): 11 s (50 k-points) and 14 s (196 k-points) on 4 vCPUs (AMD EPYC).", "Our DFT code, r²SCAN single point with band energies, 3 runs (8 atoms): from 11 s (147 k-points, bands at 4 k-points) to 30 s (128 k-points, bands at 85 k-points) on 4 vCPUs (AMD EPYC), summing to 54 s.", "Our DFT code, HSE06 single point with band energies (8 atoms, 147 k-points, bands at 3 k-points): 2.0 min on 16 vCPUs (AMD EPYC).", "Our DFT code, HSE06 single point (8 atoms, 147 k-points): 60 s on 16 vCPUs (AMD EPYC).", "Our DFT code, r²SCAN DFPT permittivity and Born charges with their ground state (8 atoms, 50 k-points): 6.3 min on 4 vCPUs (AMD EPYC).", "Our DFT code, r²SCAN DFPT Γ-point phonons with their ground state (8 atoms, 50 k-points): 22 min on 4 vCPUs (AMD EPYC).", "pydefect, finite-size charge corrections, 25 runs: 2 to 3 s each on 4 vCPUs, summing to 54 s.", "Its runs, timed or not, include those on the perfect crystal, and the semilocal search for the defect's structures."]}}